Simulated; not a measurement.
{"formula": "Ir", "space_group": "Fm-3m", "property": "sound speeds, the Debye temperature, and rough estimates of the thermal conductivity", "method": {"name": "Christoffel's equation for sound, starting from the crystal as relaxed in vdW-DF3-opt2", "program": "VASP 6.6.1", "run_in": "vdW-DF3-opt2", "by_quantity": ["Debye temperature, longitudinal speed of sound, transverse speed of sound: vdW-DF3-opt2, from the elastic constants"], "in_general": "The elastic constants, from strained cells in the ground state's own method, give the speeds and the Debye temperature. Cahill's model gives the conductivity of a glass, and Slack's formula a rough one for the crystal, with no scattering calculated and the anharmonicity guessed from Poisson's ratio. In our test on 51 measured crystals, with r²SCAN's elastic constants, Slack's was typically off by a factor of 2.6, either way. The ground state's own program gives the stresses. Our own scripts fit the elastic constants to them, and apply the published formulas."}, "structure": {"cell": {"a": 3.853}, "sites": [["Ir", "4a", 0, 0, 0]], "relaxed_in": "vdW-DF3-opt2", "starting_structure": "a measured one from the Crystallography Open Database"}, "values": {"longitudinal_sound_speed_of_a_polycrystal_in_km/s": 5.49, "shear_sound_speed_of_a_polycrystal_in_km/s": 3.2, "Debye_mean_of_the_sound_speeds_in_km/s": 3.54, "highest_sound_speed_in_any_direction_in_km/s": 5.69, "lowest_sound_speed_in_any_direction_in_km/s": 2.86, "acoustic_impedance_of_a_polycrystal_in_MRayl": 122.6, "Debye_temperature_from_the_elastic_constants_in_K": 435, "least_lattice_thermal_conductivity_at_300_K_by_Cahill's_model_in_W/(m_K)": 0.99, "lattice_thermal_conductivity_at_300_K_by_Slack's_formula_in_W/(m_K)": null}, "notes_on_the_results": {"notes": ["Sound, from the elastic constants by VASP's vdW-DF3-opt2: in a polycrystal 5.49 km/s lengthwise and 3.20 in shear, from a bulk modulus of 367 GPa, a shear modulus of 229 GPa and a density of 22.33 g/cm³. Its acoustic impedance is 122.6 MRayl.", "The three waves' speeds in km/s are 5.23, 3.46 and 3.46 along a. Over all directions they range from 2.86 to 5.69.", "Debye temperature: 435 K, from a mean speed of 3.54 km/s, which is over the single crystal's directions and weights the slowest waves most.", "Cahill's model gives 0.99 W/(m K) at 300 K for the conductivity that its lattice would have as a glass, which is roughly the least that it could have.", "In vdW-DF3-opt2 it is a metal, whose electrons carry and scatter heat, so Slack's estimate is left out."]}, "run_times": {"this_calculation": ["The learned potential PET-OMat, finite-difference Hessian to precondition DFT's relaxation, 2 runs (1 atom): 1 s each on 4 vCPUs (AMD EPYC).", "VASP, vdW-DF3-opt2 relaxation in a fixed cell for the elastic constants, 2 runs (1 atom, 30×30×30 k-mesh, 1 step): 77 to 89 s each on 16 vCPUs.", "Together these used 44 vCPU-minutes."]}}